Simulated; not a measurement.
{"formula": "CoV3S8", "space_group": "P6_3mc", "property": "Bader charges", "method": {"name": "r²SCAN, with Bader's analysis of the density", "program": "our DFT code", "known_error": "In our tests on over 100 crystals, our DFT code's and VASP's mean charges of an element differed by 0.01 e in the median, and by about 0.3 e at most, in perchlorates, where our DFT code's match a calculation with all the electrons."}, "notes": ["Sites are numbered by element in the order of the structure's list, and are given only where an element's atoms differ by 0.05 e or more.", "A Bader charge is not an oxidation state: in a salt it's usually smaller, and in an alloy it also counts how the atoms share the space.", "Our own script averages the atoms' charges, and gives any maximum of the density on a bond between two like atoms of a non-metal or metalloid to those atoms.", "Electrons between the atoms, as in an electride, count as an atom's unless the density has a maximum there.", "The remaining notes are on the crystal's structure and ground state.", "Without a U, r²SCAN can turn an insulating sulfide or selenide with moments into a metal, as r²SCAN did GaV₄S₈ in our tests, though most such metals had no gap in HSE06 either.", "r²SCAN can give a metal moments that are too large, or that the real one lacks, and can choose the wrong order."], "caution": "The crystal's structure or ground state is in some doubt; see the notes after the results.", "values": {"mean_charges_e": {"Co": 0.79, "V": 1.59, "S": -0.7}, "charges_of_unlike_sites_e": {"S1": -0.79, "S2": -0.77, "S3": -0.72, "S4": -0.61}, "mean_basin_volumes_Å3": {"Co": 9.0, "V": 8.7, "S": 21.6}}, "structure": {"cell": {"a": 6.613, "c": 10.984}, "sites": [["Co", "2b", "1/3", "2/3", 0], ["V", "6c", 0.1595, 0.8405, 0.2702], ["S", "2a", 0, 0, 0.1373], ["S", "2b", "1/3", "2/3", 0.3912], ["S", "6c", 0.1731, 0.8269, 0.8824], ["S", "6c", 0.4823, 0.5177, 0.1315]], "relaxed_in": "r²SCAN", "starting_structure": "a calculated one from the Alexandria database"}, "ground_state": {"method": "r²SCAN", "program": "our DFT code", "energy_above_hull_meV_per_atom": 93, "magnetic_order": "ferromagnetic", "kind_of_order_is_decided_in_this_method": false}, "notes_on_the_results": {"notes": ["The remaining notes are on the crystal's structure and ground state.", "The magnetic order is undecided, since the lowest states are too close to rank with confidence."]}, "run_times": {"this_property": ["Our DFT code, r²SCAN single point with Bader charges (24 atoms, 320 k-points, spin-polarised): 1.7 min on 16 vCPUs (Intel Xeon)."]}}